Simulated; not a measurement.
{"formula": "La8RhPt5", "space_group": "I-4", "property": "Bader charges", "method": {"name": "r²SCAN, with Bader's analysis of the density", "program": "our DFT code", "known_error": "In our tests on over 100 crystals, our DFT code's and VASP's mean charges of an element differed by 0.01 e in the median, and by about 0.3 e at most, in perchlorates, where our DFT code's match a calculation with all the electrons."}, "notes": ["A Bader charge is not an oxidation state: in a salt it's usually smaller, and in an alloy it also counts how the atoms share the space.", "Our own script averages the atoms' charges, and gives any maximum of the density on a bond between two like atoms of a non-metal or metalloid to those atoms.", "Electrons between the atoms, as in an electride, count as an atom's unless the density has a maximum there.", "The values leave out spin–orbit coupling."], "values": {"mean_charges_e": {"La": 1.37, "Rh": -1.78, "Pt": -1.84}, "mean_basin_volumes_Å3": {"La": 23.2, "Rh": 30.5, "Pt": 32.8}}, "structure": {"cell": {"a": 9.096, "c": 9.193}, "sites": [["La", "8g", 0.055, 0.3011, 0.9343], ["La", "8g", 0.0582, 0.1914, 0.3177], ["Rh", "2a", 0, 0, 0], ["Pt", "2c", 0, 0.5, 0.25], ["Pt", "8g", 0.1216, 0.2492, 0.6254]], "relaxed_in": "r²SCAN", "starting_structure": "a calculated one from the Alexandria database"}, "ground_state": {"method": "r²SCAN", "program": "our DFT code", "energy_above_hull_meV_per_atom": 5, "magnetic_order": "none"}, "run_times": {"this_property": ["Our DFT code, r²SCAN single point with Bader charges (14 atoms, 256 k-points): 23 s on 16 vCPUs (AMD EPYC)."]}}